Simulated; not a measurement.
{"formula": "Cd4BeS5", "space_group": "I-4", "property": "point defect", "of": {"defect": "Li on Be's site"}, "method": {"name": "HSE06 supercell at one k-point, with the atoms held where r²SCAN left them after a search in PBEsol, and corrected for its size", "program": "VASP 6.6.1, with our DFT code for the band gap and the permittivities, and pydefect 0.10.1 for the correction"}, "notes": ["Charges from +1 to −1 were calculated, in a supercell of 50 atoms whose images lie 10.6 Å apart. There, at one mean-value k-point, away from Γ, VASP relaxed nine defect structures with PBEsol, and then, with r²SCAN, the best at each charge that the defect held. A relaxation stops, often at its first step in the second functional, once it is predicted to gain under 4 meV more in the first or 8 meV in the second, and that gain is counted. One that runs out of steps may have up to 50 meV left. The size correction (after Kumagai and Oba) uses a static permittivity of 9.1.", "This Li has no valence electron left to give once the defect's charge is −1, so at +1 the further holes are on the host's atoms. Only the nearest neighbours are listed, so longer bonds may be left out.", "The remaining notes are on the crystal's structure and ground state.", "The gap in r²SCAN is typically 20 to 30% too narrow, by our tests."], "caution": "Some of these results are doubtful; see the notes after them.", "structure": {"cell": {"a": 8.922, "c": 5.691}, "sites": [["Cd", "8g", 0.1045, 0.2902, 0.4999], ["Be", "2a", 0, 0, 0], ["S", "2c", 0, 0.5, 0.25], ["S", "8g", 0.0837, 0.8217, 0.786]], "relaxed_in": "r²SCAN", "starting_structure": "a calculated one, made by putting other elements into a structure from the Materials Project or the Crystallography Open Database and relaxing it with the learned potential PET-OMat"}, "values": {"host_band_gap_eV": 2.6, "stable_charges": [1, -1], "transition_levels": [{"charges": "+1/-1", "above_valence_band_eV": 0.48, "below_conduction_band_eV": 2.12}]}, "ground_state": {"method": "r²SCAN", "program": "our DFT code", "energy_above_hull_meV_per_atom": 25, "magnetic_order": "none"}, "notes_on_the_results": {"notes": ["VASP then ran HSE06 on three of the defect's structures and on the perfect cell, with the atoms held. Those are the states that were stable in r²SCAN or might become so, and the hybrid hasn't tested any other charge. The valence-band top is the perfect cell's highest level, moved by r²SCAN's step from its k-point to the true top, and the gap of 2.6 eV is HSE06's by our DFT code.", "As the Fermi level rises through the gap, the defect's charge goes from +1 to −1. (+1/−1) lies 0.48 eV above the valence-band top and 2.12 eV below the conduction-band bottom. It takes more than one electron at once (negative U), and there the charge 0 lies 0.35 eV higher by a hydrogen-like estimate.", "Counting from the valence-band top, the study from r²SCAN's energies, in the same gap, has (+1/−1) at 0.36 eV.", "At a charge of −1, it has 4 S at 2.35 Å, where Be had 4 S at 2.14 Å. At a charge of +1, it has 4 S at 2.23 to 2.35 Å, where Be had 4 S at 2.14 Å, and lies 0.4 Å off the site, and 2 S atoms have moved 0.7 to 0.9 Å off their sites, and two S have formed a bond of 2.10 Å.", "HSE06 often makes so wide a gap too narrow, by a few tenths of an eV or, in the widest, by over 2 eV, so levels may lie further from one edge or both than is given, and one just inside the true gap may be missed."], "on_the_method": {"known_error": "Only two deep acceptors' levels were checked, which were 0.06 and 0.13 eV deeper than measured."}}, "run_times": {"this_property": ["Our DFT code, r²SCAN single point (10 atoms, 45 k-points): 7 s on 4 vCPUs (Intel Xeon 6975P-C).", "Our DFT code, HSE06 single point (10 atoms, 45 k-points): 35 s on 16 vCPUs (AMD EPYC).", "Our DFT code, r²SCAN single point with band energies (10 atoms, 5×5×5 k-mesh, bands at 4 k-points): 13 s on 4 vCPUs (AMD EPYC).", "Our DFT code, r²SCAN DFPT Γ-point phonons, permittivity and Born charges with their ground state (10 atoms, 81 k-points, further k-points of its own for the field's response): 49 s on 16 vCPUs (AMD EPYC).", "pydefect, finite-size charge corrections, 13 runs: 2 to 3 s each on 4 vCPUs, summing to 32 s.", "Its runs, timed or not, include those on the perfect crystal, and the semilocal search for the defect's structures."]}}